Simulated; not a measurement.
{"material": "Pt(111) on C(110) (diamond structure)", "family": "metal films on covalent crystals", "design": {"metal": "Pt(111)", "substrate": "diamond(110)"}, "interface": "Pt(111) on C(110) (diamond structure)", "metal_structure": "fcc", "model": "A clean film on a clean face, at 0 K. It is strained to a common cell with at least six of its atoms to a layer, and never to a smaller one or a multiple of that, even where the two lattices match, so it usually meets the face at many different sites. The work of adhesion is the work to part them, or twice the metal's surface energy if that is less. The contact angle follows from it by the Young–Dupré equation.", "method": "r²SCAN+rVV10 with PAW at 450 eV, in the DFT code. The learned potential PET-MAD searched for the face's reconstruction and the film's placing, and DFT relaxed the lowest that it found, with the ceramic's lower half held and the film's outer layers rigid. There is no dipole correction. Each material's crystal and surface energy, and an insulator's band edges, were calculated once beforehand, and aren't among this design's timed runs.", "check_against_measurements": {"summary": "This method failed its check. The work of adhesion was compared with published wetting, mostly read at second hand. Nearly all is of liquid drops, whose works were divided by 0.78, the median ratio of the liquids' measured tensions to the calculated surface energies. On 27 pairs, changes were 0.65 J/m² off, where 0.45 was allowed and predicting none gives 0.61, and the values were 0.7 J/m² too high on average, perhaps because the measured faces were oxidised. Changes of metal on one crystal were 0.44 off, against 0.70, and changes of crystal 0.92, against 0.36. The angle was not scored, and the height and the barrier are unchecked. Only six of the listed crystals were compared, and no film of Sb, Bi or a compound.", "properties": {}}, "work_of_adhesion_J_per_m2": 4.2, "work_to_part_J_per_m2": 4.23, "work_to_part_before_sides_relax_J_per_m2": 5.56, "work_to_part_by_PET_MAD_J_per_m2": 3.44, "given_back_as_sides_relax_J_per_m2": {"film": 0.4, "ceramic": 0.93}, "contact_angle_degrees": 0, "metal_surface_energy_J_per_m2": 2.1, "ceramic_surface_energy_mean_of_both_faces_J_per_m2": 5.98, "first_layer_above_highest_ceramic_atom_angstrom": 1.86, "first_layer_to_nearest_ceramic_atom": {"Pt–C": {"least_angstrom": 2.08, "mean_angstrom": 2.11, "film_atoms": 8, "film_atoms_near_the_least": 8, "near_means_within_angstrom": 0.35}}, "in_the_top_angstrom_of_a_cell_of_the_bare_face": "4 C", "area_angstrom2": 53.7, "film_principal_strains": [0.0466, -0.0387], "angle_as_laid_between_film_shortest_in_plane_bond_and_face_shortest_repeat_degrees": 0.0, "k_mesh": [5, 3, 1], "electron_barrier_with_HSE06_edges_eV": 3.97, "ceramic_HSE06_gap_on_its_mesh_eV": 5.34, "barrier_range_over_the_middle_atoms_eV": 0.26, "barrier_definition": "The bulk's HSE06 conduction edge, lined up on the electrostatic potential at the slab's middle atoms, less the slab's r²SCAN+rVV10 Fermi level. The range is the span of those atoms' line-ups. That span is between single sites of a thin, relaxed slab, and isn't the mean's error. In 173 test designs the innermost atoms alone moved the mean by at most about 0.25 eV.", "bulk_HSE06_and_r2SCAN_edges_seconds_on_16_CPUs": 7, "structure_relaxed_by_PET_MAD": {"cell_angstrom": [[5.032, 0.0, 0.0], [0.0, 10.674, 0.0], [0.0, 0.0, 27.217]], "elements": ["C", "C", "C", "C", "C", "C", "C", "C", "C", "C", "C", "C", "C", "C", "C", "C", "C", "C", "C", "C", "C", "C", "C", "C", "C", "C", "C", "C", "C", "C", "C", "C", "C", "C", "C", "C", "C", "C", "C", "C", "C", "C", "C", "C", "C", "C", "C", "C", "C", "C", "C", "C", "C", "C", "C", "C", "C", "C", "C", "C", "C", "C", "C", "C", "C", "C", "C", "C", "C", "C", "C", "C", "C", "C", "C", "C", "C", "C", "C", "C", "C", "C", "C", "C", "Pt", "Pt", "Pt", "Pt", "Pt", "Pt", "Pt", "Pt", "Pt", "Pt", "Pt", "Pt", "Pt", "Pt", "Pt", "Pt", "Pt", "Pt", "Pt", "Pt", "Pt", "Pt", "Pt", "Pt", "Pt", "Pt", "Pt", "Pt", "Pt", "Pt", "Pt", "Pt"], "positions_angstrom": [[3.774, 2.775, 5.503], [3.774, 6.333, 5.503], [3.774, 9.891, 5.503], [1.258, 2.775, 5.503], [1.258, 6.333, 5.503], [1.258, 9.891, 5.503], [2.516, 10.569, 5.5], [2.516, 3.453, 5.5], [2.516, 7.011, 5.5], [0.0, 10.569, 5.5], [0.0, 3.453, 5.5], [0.0, 7.011, 5.5], [0.0, 0.923, 6.558], [0.0, 4.481, 6.558], [0.0, 8.039, 6.558], [2.516, 0.923, 6.558], [2.516, 4.481, 6.558], [2.516, 8.039, 6.558], [3.774, 1.745, 6.558], [3.774, 5.303, 6.558], [3.774, 8.861, 6.558], [1.258, 1.745, 6.558], [1.258, 5.303, 6.558], [1.258, 8.861, 6.558], [3.774, 2.672, 7.852], [3.774, 6.23, 7.852], [3.774, 9.788, 7.852], [1.258, 2.672, 7.852], [1.258, 6.23, 7.852], [1.258, 9.788, 7.852], [2.516, 10.671, 7.852], [2.516, 3.555, 7.852], [2.516, 7.113, 7.852], [0.0, 10.671, 7.852], [0.0, 3.555, 7.852], [0.0, 7.113, 7.852], [0.0, 0.89, 9.108], [0.0, 4.448, 9.108], [0.0, 8.006, 9.108], [2.516, 0.89, 9.108], [2.516, 4.448, 9.108], [2.516, 8.006, 9.108], [1.258, 1.779, 9.108], [1.258, 5.337, 9.108], [1.258, 8.895, 9.108], [3.774, 1.779, 9.108], [3.774, 5.337, 9.108], [3.774, 8.895, 9.108], [3.775, 2.666, 10.368], [3.773, 6.232, 10.39], [3.775, 9.788, 10.36], [1.258, 2.674, 10.384], [1.253, 6.219, 10.378], [1.261, 9.795, 10.339], [2.516, 10.667, 10.347], [2.52, 3.564, 10.386], [2.514, 7.11, 10.366], [0.004, 10.669, 10.36], [-0.009, 3.561, 10.388], [0.0, 7.115, 10.361], [0.013, 0.877, 11.643], [-0.026, 4.475, 11.7], [0.012, 8.048, 11.593], [2.523, 0.869, 11.604], [2.52, 4.477, 11.682], [2.502, 8.041, 11.602], [1.269, 1.733, 11.644], [1.244, 5.316, 11.671], [1.271, 8.913, 11.57], [3.77, 1.725, 11.604], [3.763, 5.362, 11.709], [3.777, 8.892, 11.624], [3.731, 2.61, 12.813], [3.753, 6.428, 12.925], [3.798, 9.806, 12.864], [1.246, 2.715, 12.804], [1.223, 6.272, 12.864], [1.296, 9.792, 12.829], [2.568, 10.648, 12.84], [2.53, 3.489, 12.861], [2.446, 7.148, 12.82], [0.045, 10.595, 12.849], [-0.021, 3.409, 12.818], [0.027, 7.163, 12.803], [8.602, 6.49, 14.991], [6.032, 5.669, 14.889], [8.641, 9.19, 14.89], [6.204, 8.327, 14.324], [8.059, 11.922, 14.514], [5.549, 10.975, 14.898], [7.998, 14.62, 14.89], [5.511, 13.655, 14.818], [5.008, 6.782, 17.218], [7.433, 5.391, 17.249], [4.955, 9.434, 17.207], [7.488, 8.087, 17.094], [4.738, 12.127, 17.162], [7.371, 10.745, 17.022], [4.819, 14.793, 17.125], [7.249, 13.371, 17.167], [6.554, 6.753, 19.451], [4.038, 5.419, 19.451], [6.554, 9.422, 19.451], [4.038, 8.087, 19.451], [6.554, 12.09, 19.451], [4.038, 10.756, 19.451], [6.554, 14.759, 19.451], [4.038, 13.424, 19.451], [8.232, 6.753, 21.717], [5.716, 5.419, 21.717], [8.232, 9.422, 21.717], [5.716, 8.087, 21.717], [8.232, 12.09, 21.717], [5.716, 10.756, 21.717], [8.232, 14.759, 21.717], [5.716, 13.424, 21.717]]}, "structure_relaxed_by_DFT": {"cell_angstrom": [[5.032, 0.0, 0.0], [0.0, 10.674, 0.0], [0.0, 0.0, 27.217]], "elements": ["C", "C", "C", "C", "C", "C", "C", "C", "C", "C", "C", "C", "C", "C", "C", "C", "C", "C", "C", "C", "C", "C", "C", "C", "C", "C", "C", "C", "C", "C", "C", "C", "C", "C", "C", "C", "C", "C", "C", "C", "C", "C", "C", "C", "C", "C", "C", "C", "C", "C", "C", "C", "C", "C", "C", "C", "C", "C", "C", "C", "C", "C", "C", "C", "C", "C", "C", "C", "C", "C", "C", "C", "C", "C", "C", "C", "C", "C", "C", "C", "C", "C", "C", "C", "Pt", "Pt", "Pt", "Pt", "Pt", "Pt", "Pt", "Pt", "Pt", "Pt", "Pt", "Pt", "Pt", "Pt", "Pt", "Pt", "Pt", "Pt", "Pt", "Pt", "Pt", "Pt", "Pt", "Pt", "Pt", "Pt", "Pt", "Pt", "Pt", "Pt", "Pt", "Pt"], "positions_angstrom": [[3.774, 2.775, 5.503], [3.774, 6.333, 5.503], [3.774, 9.891, 5.503], [1.258, 2.775, 5.503], [1.258, 6.333, 5.503], [1.258, 9.891, 5.503], [2.516, 10.569, 5.5], [2.516, 3.453, 5.5], [2.516, 7.011, 5.5], [0.0, 10.569, 5.5], [0.0, 3.453, 5.5], [0.0, 7.011, 5.5], [0.0, 0.923, 6.558], [0.0, 4.481, 6.558], [0.0, 8.039, 6.558], [2.516, 0.923, 6.558], [2.516, 4.481, 6.558], [2.516, 8.039, 6.558], [3.774, 1.745, 6.558], [3.774, 5.303, 6.558], [3.774, 8.861, 6.558], [1.258, 1.745, 6.558], [1.258, 5.303, 6.558], [1.258, 8.861, 6.558], [3.774, 2.672, 7.852], [3.774, 6.23, 7.852], [3.774, 9.788, 7.852], [1.258, 2.672, 7.852], [1.258, 6.23, 7.852], [1.258, 9.788, 7.852], [2.516, 10.671, 7.852], [2.516, 3.555, 7.852], [2.516, 7.113, 7.852], [0.0, 10.671, 7.852], [0.0, 3.555, 7.852], [0.0, 7.113, 7.852], [0.0, 0.89, 9.108], [0.0, 4.448, 9.108], [0.0, 8.006, 9.108], [2.516, 0.89, 9.108], [2.516, 4.448, 9.108], [2.516, 8.006, 9.108], [1.258, 1.779, 9.108], [1.258, 5.337, 9.108], [1.258, 8.895, 9.108], [3.774, 1.779, 9.108], [3.774, 5.337, 9.108], [3.774, 8.895, 9.108], [3.775, 2.665, 10.366], [3.775, 6.232, 10.388], [3.775, 9.789, 10.36], [1.258, 2.674, 10.383], [1.254, 6.219, 10.376], [1.262, 9.793, 10.342], [2.516, 10.667, 10.347], [2.521, 3.563, 10.382], [2.516, 7.11, 10.369], [0.005, 10.668, 10.36], [-0.008, 3.558, 10.388], [0.001, 7.116, 10.362], [0.013, 0.879, 11.634], [-0.022, 4.467, 11.698], [0.014, 8.049, 11.59], [2.52, 0.87, 11.598], [2.522, 4.473, 11.672], [2.507, 8.04, 11.607], [1.267, 1.734, 11.639], [1.246, 5.31, 11.664], [1.272, 8.91, 11.576], [3.769, 1.726, 11.595], [3.77, 5.357, 11.702], [3.776, 8.893, 11.623], [3.725, 2.605, 12.791], [3.761, 6.411, 12.884], [3.792, 9.812, 12.847], [1.25, 2.706, 12.792], [1.228, 6.266, 12.835], [1.286, 9.79, 12.821], [2.563, 10.659, 12.832], [2.534, 3.497, 12.833], [2.459, 7.129, 12.8], [0.041, 10.607, 12.836], [-0.021, 3.412, 12.811], [0.037, 7.166, 12.787], [8.539, 6.56, 14.941], [5.97, 5.62, 14.83], [8.612, 9.205, 14.836], [6.136, 8.313, 14.367], [8.057, 11.946, 14.502], [5.538, 10.986, 14.836], [8.027, 14.674, 14.823], [5.539, 13.646, 14.789], [5.007, 6.8, 17.142], [7.459, 5.398, 17.171], [4.985, 9.438, 17.14], [7.476, 8.093, 17.038], [4.773, 12.136, 17.104], [7.387, 10.758, 16.968], [4.864, 14.801, 17.077], [7.307, 13.383, 17.096], [6.528, 6.762, 19.355], [4.012, 5.428, 19.355], [6.528, 9.431, 19.355], [4.012, 8.097, 19.355], [6.528, 12.1, 19.355], [4.012, 10.765, 19.355], [6.528, 14.768, 19.355], [4.012, 13.434, 19.355], [8.205, 6.762, 21.621], [5.689, 5.428, 21.621], [8.205, 9.431, 21.621], [5.689, 8.097, 21.621], [8.205, 12.1, 21.621], [5.689, 10.765, 21.621], [8.205, 14.768, 21.621], [5.689, 13.434, 21.621]]}, "work_of_adhesion_is_capped": "The calculated work to part is larger than the metal's own work of cohesion, so the work of adhesion is the latter. The work to part is the interface's, and a margin of under about 0.1 J/m² doesn't settle which would break first.", "run_times": ["search of a film's placings with PET-MAD (116 atoms): 171 s on 16 vCPUs (AMD EPYC).", "r²SCAN+rVV10 relaxation of a slab, 5 runs (32 to 116 atoms): 100 to 338 s each on 16 vCPUs (AMD EPYC, Intel Xeon).", "r²SCAN+rVV10 levels of a slab (116 atoms): 129 s on 16 vCPUs (Intel Xeon)."]}